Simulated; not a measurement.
{"formula": "Li2WBr6", "space_group": "R-3", "property": "one free layer's structure and bands, and the energy to peel it off the crystal", "method": {"name": "r²SCAN+U+rVV10 (U = 3 eV on W), with HSE06 for the gap that is marked so", "program": "dft", "known_error": "Layers with moments or a Hubbard U are all but untested against measurement, and in our tests of r²SCAN+rVV10 on others its exfoliation energies lay within the wide scatter of measurements for three crystals and 35% under the one measurement for a fourth, the gaps of 11 monolayers were on average a fifth narrower than tunnelling spectra give on a substrate (which itself narrows them), and the ionisation energies of three dichalcogenides were within 0.15 eV of the usual values on a substrate, so that with the narrow gaps their affinities came out 0.4 to 0.6 eV too large, while wide-gap BN's ionisation energy was 1.5 eV too small. Those tests were all without HSE06."}, "notes": ["The layer's gap and levels depend on the Hubbard U, and on the program: in our tests on three such layers, two programs' gaps differed by 0.03 to 0.5 eV.", "The layer's other figures leave out spin–orbit coupling.", "The free layer keeps the order of spins that it has within the crystal, and no other was tried.", "The shortest contact between the crystal's layers is Br–Br.", "The layer was relaxed with about 14 Å of vacuum between its images, keeping its symmetry, and wasn't tested for distortions or unstable vibrations. Its cell is converged to about 0.3% by its stress, with any steps made between relaxations in fixed cells.", "The space group and the ground state are the bulk crystal's, as are the sizes of the errors in the later notes, though their warnings about the method hold for the layer too.", "The remaining notes are on the crystal's structure and ground state.", "The magnetic orders were compared without spin–orbit coupling, which is strong on W, and can change which is lowest.", "r²SCAN+U+rVV10 can choose the wrong magnetic order, or give one to a crystal that really has none."], "caution": "Some of these results are doubtful; see the notes after them.", "structure": {"free_layer": {"layer_group_in_its_standard_setting": "p-31m", "cell": {"a": 6.597, "b": 6.597, "gamma": 120.0}, "columns": ["element", "x", "y", "height_Å", "moment_within_its_sphere_μB"], "atoms": [["Li", 0.3333, 0.6667, -0.007, 0.01], ["Li", 0.6667, 0.3333, 0.007, 0.01], ["W", 0.0, 0.0, 0.0, 1.42], ["Br", 0.3167, 0.3165, -1.481, 0.0], ["Br", 0.6835, 0.0002, -1.481, 0.0], ["Br", 0.9998, 0.6833, -1.481, 0.0], ["Br", 0.0002, 0.3167, 1.481, 0.0], ["Br", 0.3165, 0.9998, 1.481, 0.0], ["Br", 0.6833, 0.6835, 1.481, 0.0]], "relaxed_in": "r²SCAN+U+rVV10 (U = 3 eV on W)"}, "bulk_crystal": {"cell": {"a": 6.597, "c": 18.393}, "sites": [["Li", "6c", 0, 0, 0.3323], ["W", "3a", 0, 0, 0], ["Br", "18f", 0.0027, 0.3183, 0.0804]], "relaxed_in": "r²SCAN+U+rVV10 (U = 3 eV on W)", "starting_structure": "a calculated one, made by putting other elements into a structure from the Materials Project or the Crystallography Open Database and relaxing it with the learned potential PET-OMat"}}, "values": {"exfoliation_energy_meV_per_Å2": 12.8, "exfoliation_energy_meV_per_atom": 54, "layer_band_gap_eV": 1.41, "layer_gap_is_direct": false, "layer_least_direct_gap_within_one_spin_eV": 1.61, "layer_valence_top_at": "M", "layer_conduction_bottom_at": "Γ", "layer_band_gap_hse06_eV": 1.16, "layer_band_gap_with_spin_orbit_eV": 1.39, "layer_ionisation_energy_eV": 6.92, "layer_electron_affinity_eV": 5.51, "layer_magnetic_order": "ferromagnetic", "layer_net_moment_μB_per_formula_unit": 2.0, "layer_thickness_between_outermost_nuclei_Å": 2.96, "layer_strain_when_freed_percent": 0.0, "layer_spacing_in_the_crystal_Å": 6.13, "shortest_contact_between_layers_Å": 3.82}, "ground_state": {"method": "r²SCAN+U+rVV10", "program": "dft", "energy_above_hull_meV_per_atom": 0, "magnetic_order": "ferromagnetic", "kind_of_order_is_decided_in_this_method": false}, "notes_on_the_results": {"notes": ["Where the edges lie is less sure than the gap, since other valleys may come close.", "In HSE06, by the DFT code, at the same positions and without spin–orbit coupling, the layer's gap is 1.16 eV. The crystal's gap in HSE06 is 0.98 eV.", "In the DFT code's r²SCAN+U+rVV10, the layer's gap is 1.39 eV with spin–orbit coupling and 1.41 eV without. The run with the coupling was started with the spins along the layer's normal.", "Its electrons with a Hubbard U keep the orbitals that they fill in the crystal.", "The remaining notes are on the crystal's structure and ground state.", "The magnetic order is undecided, since the lowest states are too close to rank with confidence.", "The gap depends on the order: in r²SCAN+U+rVV10 and on the same k-points, another state, with opposed spins and no net moment, has a gap that is 0.26 eV wider.", "The gap in r²SCAN+U+rVV10 may be too narrow, but a U on Mo or W can also open a gap in a crystal that is really a metal."]}, "run_times": {"this_property": ["r²SCAN+U+rVV10 single point, 6 runs (9 atoms, spin-polarised): from 10 s (80 k-points) to 39 s (16 k-points, cell with vacuum) on 4 vCPUs (Intel Xeon), summing to 2.5 min.", "r²SCAN+U+rVV10 single point, 2 runs (9 atoms, 80 k-points, spin-polarised): 13 to 14 s each on 16 vCPUs (Intel Xeon).", "r²SCAN+U+rVV10 relaxation in a fixed cell, 2 runs (9 atoms, 16 k-points, spin-polarised, cell with vacuum, 4 steps): 31 to 42 s each on 16 vCPUs (Intel Xeon).", "r²SCAN+U+rVV10 single point with band energies, 5 runs (9 atoms, spin-polarised, cell with vacuum): from 11 s (16 k-points, bands at 20 k-points) to 56 s (16 k-points, bands at 35 k-points) on 16 vCPUs (Intel Xeon), summing to 2.7 min.", "HSE06 single point with band energies, 3 runs (9 atoms, bands at 2 k-points, spin-polarised): from 30 s (50 k-points) to 61 s (12 k-points, cell with vacuum) on 16 vCPUs (Intel Xeon), summing to 2.1 min.", "HSE06 single point with band energies (9 atoms, 12 k-points, bands at 2 k-points, spin-polarised, cell with vacuum): 35 s on 32 vCPUs (Intel Xeon).", "PBEsol+U single point, 4 runs (9 atoms, spin-polarised): from 6 s (16 k-points) to 11 s (9 k-points, cell with vacuum) on 4 vCPUs (Intel Xeon), summing to 33 s.", "PBEsol+U search for the lowest filling of the orbitals, 2 runs (9 atoms, spin-polarised, light settings): 22 s (16 k-points) and 38 s (9 k-points, cell with vacuum) on 4 vCPUs (Intel Xeon).", "r²SCAN+U+rVV10+SOC single point with band energies (9 atoms, 9 k-points, bands at 12 k-points, cell with vacuum): 20 s on 16 vCPUs (Intel Xeon).", "Together these used 2.4 vCPU-hours."]}}